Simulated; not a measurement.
{"formula": "MgICl", "space_group": "P2_1/m", "property": "spin–orbit splittings at the band edges", "method": {"name": "r²SCAN with spin–orbit coupling", "program": "dft", "known_error": "In our tests on 11 semiconductors with no atom heavier than tellurium, r²SCAN's split-off energies were typically 5% under the measured ones (in Carrier and Wei, arXiv:cond-mat/0403409), while its gaps are usually too narrow, and its spin splittings have had only one test against measurement (Sakano et al., arXiv:1205.3005)."}, "notes": ["The bands, and so the gap, were made self-consistent with spin–orbit coupling, with no atom moved.", "The crystal has an inversion, which with time reversal keeps every level twofold, so no band's spins are split.", "The remaining notes are on the crystal's structure and ground state.", "The gap of a halide in r²SCAN+rVV10 is typically 25 to 35% too narrow, by our tests.", "With spin–orbit coupling a gap in r²SCAN+rVV10 is usually too narrow, so it needn't be nearer the real one than the gap without."], "values": {"r²SCAN_gap_without_the_coupling_eV": 4.37, "r²SCAN_gap_with_the_coupling_eV": 4.21, "valence_top_at": "Γ", "conduction_bottom_at": "Γ", "valence_spin_splitting_meV": 0, "valence_spin_splitting_coefficient_α_eV_Å": 0, "conduction_spin_splitting_meV": 0, "conduction_spin_splitting_coefficient_α_eV_Å": 0}, "structure": {"cell": {"a": 6.672, "b": 3.932, "c": 6.775, "beta": 96.4}, "sites": [["Mg", "2e", 0.2359, 0.25, 0.0033], ["I", "2e", 0.6116, 0.25, 0.2583], ["Cl", "2e", 0.8949, 0.25, 0.8086]], "relaxed_in": "r²SCAN+rVV10", "starting_structure": "a calculated one from the Alexandria database"}, "ground_state": {"method": "r²SCAN+rVV10", "program": "dft", "energy_above_hull_meV_per_atom": 30, "magnetic_order": "none"}, "notes_on_the_results": {"notes": ["Without the coupling, neither edge is a threefold level that lies clear of the other bands, so no split-off energy is given."]}, "run_times": {"this_property": ["r²SCAN single point, 2 runs (6 atoms): 7 s (54 k-points) and 18 s (240 k-points) on 4 vCPUs (Intel Xeon).", "r²SCAN single point with band energies, 2 runs (6 atoms, 54 k-points): 8 s (bands at 124 k-points) and 11 s (bands at 30 k-points) on 4 vCPUs (Intel Xeon).", "r²SCAN+SOC single point with band energies (6 atoms, 54 k-points, with a search for the band edges over many further k-points): 9 s on 16 vCPUs (Intel Xeon).", "Together these used 5.3 vCPU-minutes."]}}